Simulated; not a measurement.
{"material": "amorphous SiO₂/largely crystalline HfO₂ with an oxide layer of 75% Ti and 25% Be", "family": "dipole layers between amorphous silica and largely crystalline hafnia", "design": {"dopant": "Ti", "codopant": "Be", "share": 25}, "added_cations_1e14_per_cm2": {"Be": 1.81, "Ti": 5.44}, "method": "Learned potentials made this structure. NEP89 quenched the two films, and PET-MAD relaxed them, and then, with every mass set to 25 u, melted the middle of the stack at 5000 K, held it at 3200 K for 4.5 ps, cooled it to 1400 K in 9 ps and then to 100 K, and relaxed it. r²SCAN at 500 eV (PAW, Γ point, dipole correction) then relaxed it for up to 12 steps, towards 0.12 eV/Å. Atoms tagged 0 stayed where the potentials put them, and those tagged 2 moved as one body. The undoped stacks' and crystalline oxides' values were calculated beforehand in the DFT code, with the same PAW files. A threshold shift is the vacuum step of a blank, which is the same stack with a layer of HfO₂, less this stack's.", "check_against_measurements": "This method missed its check: for six elements, differences between mean shifts were 0.32 V off, where 0.25 was allowed and predicting no change gives 0.44. That supports a large change's direction, and not its size. The other quantities are unchecked. No measured shift was compared for Be. Measured with Ti alone, in other stacks: about +0.25 V for 1 nm of its oxide (Maeng et al., Applied Physics Letters 96, 082905, 2010).", "limits": "There is no silicon channel, gate metal or fixed charge, and the layer was put at the interface by hand. The potentials have no explicit long-range electrostatics. PET-MAD's energies favour large dipoles more than r²SCAN's do, so it probably exaggerates differences between layers. The slab's free faces can set its gap. The melt's height is fixed by an assumed volume for each oxide, which the added thickness mostly repeats.", "note": "This is one small glass. Its step scatters from glass to glass by 0.6 to 1.2 V, depending on the layer, so only the mean of many is a prediction. A state's shares are as the DFT code divides it among the atoms, and another division would give other shares.", "zero_of_the_shifts": "The blank only adds HfO₂ to HfO₂, which should shift nothing, yet its vacuum step lies 0.26 ± 0.05 V from that of the stack with no layer, for an unknown cause. So the zero of these shifts is unsure by about that much, and those from the blank were mostly more negative than the measured ones. This layer's mean shift is negative from the blank and positive from the stack with no layer, so the calculation doesn't show which way it moves a threshold.", "threshold_shift_of_all_cells_V": {"mean": -0.066, "standard_error": 0.066, "cells": 126, "mean_from_the_stack_with_no_layer": 0.199}, "r2SCAN": {"vacuum_step_hafnia_less_silica_eV": -1.678, "slab_gap_eV": 2.87, "highest_filled_state_shares": {"O": 0.94, "Si": 0.04, "Hf": 0.0, "Ti": 0.0, "Be": 0.02}, "lowest_empty_state_shares": {"O": 0.19, "Si": 0.01, "Hf": 0.02, "Ti": 0.78, "Be": 0.0}, "threshold_shift_V": 0.383, "largest_force_left_eV_per_angstrom": 0.107, "dopants": {"Be": {"effective_coordination_number": 2.92, "oxygen_bond_angstrom": 1.556, "share_of_its_oxygens_on_Si": 0.5, "share_of_its_oxygens_on_Hf": 0.17}, "Ti": {"effective_coordination_number": 4.06, "oxygen_bond_angstrom": 1.848, "share_of_its_oxygens_on_Si": 0.48, "share_of_its_oxygens_on_Hf": 0.43}}, "Si_O_Si_bridges": 40, "oxygens_on_one_Si": 16, "O_O_bonds": 0}, "structure_from_the_learned_potentials": {"cell_angstrom": [10.5, 10.5, 29.0], "elements": "O O Si O O O O Si O O O Si O O O Si O Si Si O O O O O O O Si O Si Si O O O Si O O Si O Si O Si O O O O Si O O Si O Si O O O O Si O O Si O O Si Si O O Si Si O Si Si O O O O Hf O O O O O O O O O Hf Hf O Hf Hf O O Hf O Hf O O O Hf O Hf Hf O O O O O O Hf Hf O O O Hf Hf O O Hf O Hf O O Hf O O O Hf O O O O Hf Hf O Hf O O O Hf O O O O Hf Hf O O O Ti O O O O O Ti Ti Be O O Ti O Be Ti Ti O O O", "tags": "1000100110000110010010110010011010101111100110011111001110000100111100112212111222122212111221121121212122212211121212112222122111122211211121211111111111111111111111", "positions_angstrom": [[6.416, 9.333, 10.069], [10.329, 9.98, 5.689], [3.38, 1.358, 6.392], [6.757, 5.049, 8.586], [0.767, 9.349, 10.166], [6.169, 8.656, 5.889], [4.841, 9.188, 8.071], [2.018, 0.82, 13.548], [9.186, 4.582, 10.657], [3.032, 5.545, 5.464], [8.821, 7.913, 5.765], [7.364, 7.682, 6.432], [7.902, 3.769, 6.617], [4.637, 6.929, 12.325], [1.296, 3.898, 12.7], [0.332, 0.782, 6.507], [10.494, 8.426, 7.797], [3.948, 2.174, 9.477], [10.331, 9.633, 8.886], [9.469, 2.91, 8.613], [1.104, 4.507, 17.959], [4.723, 3.605, 9.213], [4.532, 6.234, 9.72], [2.888, 2.658, 10.657], [10.488, 4.592, 6.909], [1.016, 7.548, 5.498], [10.154, 3.547, 9.929], [3.54, 8.05, 6.126], [9.413, 3.357, 7.052], [3.827, 7.167, 10.89], [3.985, 2.172, 16.845], [0.295, 0.471, 8.111], [10.385, 2.294, 10.97], [10.304, 8.426, 6.167], [2.415, 0.242, 14.992], [1.853, 0.997, 6.072], [0.586, 9.383, 11.782], [8.354, 10.387, 15.044], [2.742, 3.278, 12.181], [1.143, 1.981, 17.756], [9.94, 1.492, 12.3], [9.912, 2.078, 6.185], [6.963, 6.157, 6.129], [6.284, 4.79, 11.033], [0.911, 4.439, 9.377], [3.625, 4.202, 6.23], [1.872, 6.428, 7.629], [1.874, 10.216, 12.395], [7.67, 8.516, 9.488], [3.918, 8.73, 10.453], [5.5, 4.932, 9.642], [9.811, 10.412, 12.041], [3.558, 1.579, 7.999], [3.666, 2.724, 5.54], [3.802, 4.449, 12.513], [4.914, 9.699, 9.623], [4.678, 0.785, 9.999], [4.324, 0.111, 5.925], [2.386, 6.914, 6.146], [5.187, 4.408, 6.597], [7.48, 7.823, 8.032], [8.291, 8.774, 15.355], [4.714, 9.126, 6.47], [2.556, 3.998, 7.453], [0.456, 8.001, 12.538], [8.52, 6.122, 14.295], [3.874, 5.874, 13.308], [8.65, 2.114, 13.086], [6.7, 4.818, 6.974], [1.29, 4.928, 7.865], [8.019, 7.321, 10.518], [8.798, 9.669, 9.356], [6.45, 5.722, 23.472], [1.2, 8.476, 21.711], [5.586, 6.549, 16.216], [1.191, 5.749, 21.52], [2.414, 6.437, 13.877], [6.184, 2.052, 19.938], [6.273, 0.762, 17.757], [4.703, 8.478, 21.7], [4.702, 0.503, 21.515], [6.45, 0.472, 23.467], [7.447, 5.636, 15.461], [2.947, 5.724, 23.466], [9.952, 9.596, 22.009], [8.198, 1.759, 23.104], [3.045, 4.479, 19.764], [8.198, 7.008, 23.102], [1.184, 0.599, 19.391], [8.039, 2.713, 17.994], [8.369, 10.106, 18.078], [4.7, 1.761, 23.098], [4.698, 3.227, 21.709], [4.735, 0.819, 19.427], [8.814, 5.011, 17.633], [9.949, 8.161, 23.536], [10.155, 7.048, 19.454], [7.866, 1.155, 19.385], [6.447, 8.164, 23.523], [4.658, 5.742, 19.301], [4.699, 7.013, 23.093], [4.251, 9.925, 17.611], [6.447, 2.913, 23.533], [6.489, 5.088, 19.874], [1.195, 3.224, 21.708], [9.946, 5.719, 23.472], [8.205, 8.473, 21.711], [9.816, 8.669, 18.263], [9.945, 4.343, 22.002], [9.946, 2.911, 23.529], [5.225, 7.41, 18.205], [2.971, 7.046, 19.569], [8.34, 5.905, 19.425], [2.946, 4.344, 22.002], [10.157, 9.776, 19.943], [2.953, 8.163, 23.523], [2.904, 8.463, 18.131], [9.953, 0.471, 23.48], [2.734, 3.263, 17.962], [6.023, 4.891, 17.392], [2.947, 2.912, 23.529], [2.952, 9.596, 21.998], [8.205, 0.497, 21.524], [4.7, 5.748, 21.516], [7.86, 7.669, 18.625], [1.198, 1.76, 23.1], [2.954, 0.472, 23.465], [9.483, 8.365, 16.329], [3.662, 7.601, 16.21], [6.29, 9.84, 19.876], [10.022, 3.228, 18.147], [6.449, 4.345, 22.003], [8.196, 3.22, 21.709], [1.196, 7.01, 23.1], [9.945, 4.52, 19.879], [5.385, 0.485, 15.282], [8.197, 5.748, 21.52], [1.268, 5.885, 19.389], [7.953, 5.5, 12.949], [2.964, 9.814, 19.841], [1.195, 0.501, 21.52], [1.217, 9.596, 17.935], [6.456, 9.596, 21.998], [6.526, 9.132, 18.01], [9.872, 1.791, 19.548], [1.87, 4.29, 15.47], [9.738, 2.915, 15.721], [3.868, 0.534, 16.076], [3.615, 5.244, 17.342], [0.517, 1.598, 13.611], [9.992, 5.454, 14.531], [6.777, 8.361, 16.044], [1.497, 6.99, 17.389], [2.511, 6.143, 16.085], [7.861, 5.64, 11.193], [6.236, 1.297, 16.296], [8.397, 7.734, 14.121], [3.051, 1.996, 13.155], [8.592, 1.714, 14.865], [3.01, 1.875, 19.436], [1.604, 7.012, 12.569], [7.474, 4.086, 16.755], [0.525, 3.94, 14.419], [7.084, 2.462, 15.618], [4.694, 5.689, 14.701], [2.342, 6.73, 11.253]]}, "structure_after_r2SCAN": {"cell_angstrom": [10.5, 10.5, 29.0], "elements": "O O Si O O O O Si O O O Si O O O Si O Si Si O O O O O O O Si O Si Si O O O Si O O Si O Si O Si O O O O Si O O Si O Si O O O O Si O O Si O O Si Si O O Si Si O Si Si O O O O Hf O O O O O O O O O Hf Hf O Hf Hf O O Hf O Hf O O O Hf O Hf Hf O O O O O O Hf Hf O O O Hf Hf O O Hf O Hf O O Hf O O O Hf O O O O Hf Hf O Hf O O O Hf O O O O Hf Hf O O O Ti O O O O O Ti Ti Be O O Ti O Be Ti Ti O O O", "tags": "1000100110000110010010110010011010101111100110011111001110000100111100112212111222122212111221121121212122212211121212112222122111122211211121211111111111111111111111", "positions_angstrom": [[6.421, 9.282, 10.082], [10.329, 9.98, 5.689], [3.38, 1.358, 6.392], [6.757, 5.049, 8.586], [0.81, 9.328, 10.133], [6.169, 8.656, 5.889], [4.841, 9.188, 8.071], [2.218, 0.843, 13.477], [9.202, 4.534, 10.646], [3.032, 5.545, 5.464], [8.821, 7.913, 5.765], [7.364, 7.682, 6.432], [7.902, 3.769, 6.617], [4.791, 6.977, 12.199], [1.462, 3.936, 12.667], [0.332, 0.782, 6.507], [10.494, 8.426, 7.797], [3.983, 2.163, 9.463], [10.331, 9.633, 8.886], [9.469, 2.91, 8.613], [1.504, 4.65, 17.842], [4.723, 3.605, 9.213], [4.576, 6.248, 9.649], [2.948, 2.648, 10.657], [10.488, 4.592, 6.909], [1.016, 7.548, 5.498], [10.196, 3.535, 9.909], [3.54, 8.05, 6.126], [9.413, 3.357, 7.052], [3.891, 7.183, 10.818], [4.38, 2.295, 16.661], [0.295, 0.471, 8.111], [10.533, 2.302, 10.931], [10.304, 8.426, 6.167], [2.703, 0.232, 14.88], [1.853, 0.997, 6.072], [0.745, 9.428, 11.749], [8.66, 10.498, 14.952], [2.898, 3.315, 12.156], [1.545, 2.131, 17.598], [10.126, 1.514, 12.274], [9.912, 2.078, 6.185], [6.963, 6.157, 6.129], [6.31, 4.802, 11.034], [0.934, 4.451, 9.376], [3.625, 4.202, 6.23], [1.872, 6.428, 7.629], [2.051, 10.3, 12.269], [7.691, 8.502, 9.486], [3.906, 8.753, 10.417], [5.517, 4.925, 9.642], [9.964, 10.437, 12.034], [3.558, 1.579, 7.999], [3.666, 2.724, 5.54], [3.974, 4.477, 12.471], [4.941, 9.699, 9.612], [4.747, 0.792, 9.972], [4.324, 0.111, 5.925], [2.386, 6.914, 6.146], [5.187, 4.408, 6.597], [7.48, 7.823, 8.032], [8.615, 8.875, 15.226], [4.714, 9.126, 6.47], [2.556, 3.998, 7.453], [0.683, 8.084, 12.58], [8.798, 6.242, 14.192], [4.112, 5.916, 13.223], [8.85, 2.184, 13.042], [6.7, 4.818, 6.974], [1.29, 4.928, 7.865], [8.091, 7.307, 10.497], [8.805, 9.672, 9.372], [6.877, 5.873, 23.327], [1.627, 8.627, 21.566], [5.888, 6.637, 16.101], [1.619, 5.9, 21.375], [2.675, 6.513, 13.836], [6.605, 2.188, 19.798], [6.654, 0.894, 17.625], [5.131, 8.629, 21.555], [5.13, 0.654, 21.37], [6.878, 0.623, 23.322], [7.766, 5.779, 15.404], [3.375, 5.875, 23.321], [10.38, 9.747, 21.864], [8.626, 1.91, 22.959], [3.479, 4.611, 19.606], [8.626, 7.159, 22.957], [1.594, 0.749, 19.237], [8.436, 2.844, 17.885], [8.768, 10.237, 17.926], [5.127, 1.912, 22.953], [5.126, 3.378, 21.564], [5.15, 0.966, 19.283], [9.198, 5.143, 17.506], [10.377, 8.312, 23.391], [10.562, 7.193, 19.308], [8.279, 1.271, 19.247], [6.875, 8.315, 23.378], [5.072, 5.875, 19.168], [5.127, 7.164, 22.948], [4.638, 10.061, 17.454], [6.875, 3.064, 23.388], [6.913, 5.239, 19.751], [1.623, 3.375, 21.564], [10.374, 5.87, 23.327], [8.633, 8.624, 21.566], [10.222, 8.804, 18.106], [10.372, 4.494, 21.857], [10.374, 3.062, 23.384], [5.598, 7.551, 18.066], [3.378, 7.18, 19.432], [8.752, 6.058, 19.289], [3.374, 4.495, 21.857], [10.563, 9.919, 19.79], [3.38, 8.314, 23.378], [3.306, 8.604, 18.006], [10.38, 0.622, 23.336], [3.134, 3.407, 17.78], [6.37, 5.004, 17.318], [3.374, 3.064, 23.384], [3.38, 9.747, 21.853], [8.633, 0.648, 21.379], [5.128, 5.899, 21.371], [8.255, 7.809, 18.494], [1.625, 1.911, 22.956], [3.382, 0.623, 23.32], [9.834, 8.476, 16.177], [4.007, 7.742, 16.063], [6.708, 9.979, 19.734], [10.418, 3.37, 18.018], [6.877, 4.496, 21.858], [8.624, 3.371, 21.564], [1.624, 7.161, 22.955], [10.356, 4.668, 19.742], [5.717, 0.612, 15.134], [8.624, 5.898, 21.375], [1.671, 6.028, 19.258], [8.15, 5.546, 12.921], [3.383, 9.957, 19.699], [1.622, 0.652, 21.375], [1.624, 9.75, 17.792], [6.884, 9.747, 21.853], [6.919, 9.258, 17.867], [10.29, 1.929, 19.411], [2.19, 4.414, 15.404], [10.065, 3.052, 15.631], [4.194, 0.636, 15.91], [3.999, 5.416, 17.175], [0.709, 1.593, 13.574], [10.28, 5.611, 14.443], [7.116, 8.467, 15.922], [1.86, 7.15, 17.281], [2.828, 6.308, 15.956], [7.91, 5.629, 11.17], [6.492, 1.474, 16.19], [8.677, 7.846, 13.979], [3.235, 2.053, 13.14], [8.891, 1.816, 14.809], [3.427, 2.018, 19.256], [1.785, 7.057, 12.563], [7.83, 4.213, 16.674], [0.798, 4.083, 14.4], [7.397, 2.605, 15.545], [5.011, 5.782, 14.567], [2.443, 6.69, 11.239]]}, "run_times": ["melt and quench of 2 cells with the learned potential PET-MAD, 64 runs (166 atoms): 2,324 to 5,666 s each on 4 vCPUs (AMD EPYC, Intel Xeon).", "r²SCAN relaxation, 128 runs (166 atoms): 115 to 806 s each on 16 vCPUs (AMD EPYC, Intel Xeon).", "HSE06 single point, 4 runs (166 atoms): 637 to 804 s each on 16 vCPUs (AMD EPYC, Intel Xeon)."]}